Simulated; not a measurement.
{"formula": "ZrNi6Al", "space_group": "P4/mmm", "property": "relaxed structure and formation energy", "method": {"name": "r²SCAN", "program": "dft", "known_error": "On magnetic metals in our tests, it missed measured formation enthalpies by 0.08 eV per atom and volumes by 2% on average. Its competing phases and elements may have used one too. Put on one zero, their energies agreed within 0.13 meV per atom in nine of ten, but about one magnetic run in fifty ended in another state."}, "notes": ["A learned potential took the relaxation's first steps, and DFT finished it. No distortion of lower symmetry was looked for, except any that an order of spins or orbitals brings, so the crystal may be unstable against one.", "The hull is built from a list of measured and predicted phases of these elements, in the same method. Most of those were relaxed by a learned potential and then loosely by DFT, which in a few left the potential's cell as it was.", "In our tests the cohesive energies of 22 transition metals missed by 0.4 eV per atom on average, and a compound carries its elements' errors in proportion.", "The states at the Fermi level are averaged over about 0.1 eV.", "A label such as Ni1 counts that element's sites, in the structure's order.", "The formation energy is relative to ω-Zr (lower in r²SCAN than its usual form), ferromagnetic fcc Ni and fcc Al.", "Our list of phases has no other structure of this formula, so none was compared."], "caution": "Some of these results are doubtful; see the notes after them.", "values": {"formation_energy_eV_per_atom": -0.422, "energy_above_hull_meV_per_atom": 10, "cohesive_energy_eV_per_atom": 5.07, "band_gap_eV": 0.0, "states_at_fermi_level_per_eV_per_atom": 0.51, "unenhanced_sommerfeld_coefficient_mJ_per_K2_per_mol_of_atoms": 1.21, "density_g_per_cm3": 8.23, "volume_Å3_per_atom": 11.87, "magnetic_order": "ferromagnetic", "kind_of_order_is_decided_in_this_method": true, "net_moment_μB_per_formula_unit": 0.5, "dimensions_of_bonding": 3, "is_polar": false, "nearest_neighbours_Å": {"Ni–Al": 2.47, "Ni–Ni": 2.47, "Zr–Ni": 2.59}, "neighbours": {"Zr": "12 Ni (4 at 2.59 and 8 at 2.63 Å) [cuboctahedron]", "Ni1": "4 Zr at 2.59 Å and 8 Ni at 2.63 Å [cuboctahedron]", "Ni2": "8 Ni at 2.47 Å and 4 Al at 2.59 Å [cuboctahedron]", "Ni3": "8 Ni (2 at 2.47, 4 at 2.59 and 2 at 2.63 Å), 2 Al at 2.47 Å and 2 Zr at 2.63 Å [cuboctahedron]", "Al": "12 Ni (8 at 2.47 and 4 at 2.59 Å) [cuboctahedron]"}, "shortest_distances_of_other_pairs_Å": {"Zr–Al": 3.53, "Zr–Zr": 3.66, "Al–Al": 3.66}, "lowest_mixture_of_other_formulas": [{"formula": "Ni3Al", "space_group": "Pm-3m", "share_of_atoms": 0.5, "formation_energy_eV_per_atom": -0.424, "structure_is_from": "the Materials Project"}, {"formula": "ZrNi3", "space_group": "P6_3/mmc", "share_of_atoms": 0.5, "formation_energy_eV_per_atom": -0.441, "structure_is_from": "the Materials Project"}], "energy_above_that_mixture_meV_per_atom": 10}, "structure": {"cell": {"a": 3.665, "c": 7.07}, "sites": [["Zr", "1a", 0, 0, 0], ["Ni", "1c", 0.5, 0.5, 0], ["Ni", "1d", 0.5, 0.5, 0.5], ["Ni", "4i", 0, 0.5, 0.2661], ["Al", "1b", 0, 0, 0.5]], "relaxed_in": "r²SCAN", "before_relaxation": {"source": "a guess, made by putting other elements into another crystal's structure, and relaxing or resizing it with learned potentials", "space_group": "P4/mmm", "cell": {"a": 3.64, "c": 7.154}, "sites": [["Zr", "1a", 0, 0, 0], ["Ni", "1c", 0.5, 0.5, 0], ["Ni", "1d", 0.5, 0.5, 0.5], ["Ni", "4i", 0, 0.5, 0.2654], ["Al", "1b", 0, 0, 0.5]]}}, "notes_on_the_results": {"notes": ["The relaxed crystal is itself among the listed phases, one built by analogy with a form of TiNi₆Al.", "DFT often gives a metal weak moments that the real one lacks, so this one's may not be real."]}, "run_times": {"relaxation_and_ground_state": ["The learned potential PET-OMat, first guess at the structure, which DFT may not use (8 atoms): 10 s on 4 vCPUs (AMD EPYC).", "r²SCAN single point, 10 runs: from 8 s (8 atoms, 100 k-points, spin-polarised) to 36 s (16 atoms, 192 k-points, spin-polarised, light settings) on 4 vCPUs (AMD EPYC), summing to 3.3 min.", "r²SCAN single point, 2 runs (16 atoms, spin-polarised): 19 s (484 k-points) and 27 s (250 k-points, light settings) on 16 vCPUs (AMD EPYC).", "r²SCAN relaxation, 3 runs (spin-polarised): from 10 s (8 atoms, 384 k-points, 5 steps) to 33 s (16 atoms, 484 k-points, 4 steps) on 16 vCPUs (AMD EPYC), summing to 55 s.", "r²SCAN single point (16 atoms, 192 k-points, spin-polarised, light settings): 27 s on 16 vCPUs (AMD EPYC).", "r²SCAN single point with band energies (8 atoms, 968 k-points, bands at 234 k-points, spin-polarised): 14 s on 16 vCPUs (AMD EPYC).", "Together these used 52 vCPU-minutes."]}}